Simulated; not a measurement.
{"formula": "Zr3Sb", "space_group": "I-4", "property": "surface energy and work function", "of": {"face": "(1 1 0)", "termination": "Zr, with Zr at 0.13 Å and ZrSb at 0.57 Å beneath it as cut"}, "method": {"name": "r²SCAN on a slab", "program": "dft", "known_error": "In our r²SCAN tests, work functions were 0.2 eV too low on average and up to 0.7 (37 faces of 16 crystals), and five elements' mean surface energies within 21% of measurement; compounds' are untested."}, "notes": ["The surface stress is rough: in our test on one face of a metal, it went from 0.8 to 1.9 N/m with the mesh and the thickness.", "The cut breaks 21.7 Zr–Zr (3.30 to 3.46 Å) and 13.0 Zr–Sb (2.94 to 3.09 Å) bonds per nm², for the two new faces together.", "The slab is bare and stoichiometric. A learned potential (PET-OMat) chose its cut and starting positions, from which r²SCAN relaxed it. A reconstruction may have been missed, and no other thickness was tried.", "The values leave out spin–orbit coupling."], "caution": "The crystal's structure or ground state is in some doubt; see the notes after the results.", "values": {"surface_energy_J_per_m2": 1.45, "work_function_eV": 3.4, "tensile_surface_stress_averaged_over_directions_N_per_m": 0.2, "outer_atoms_move_out_from_slab_middle_A": {"Zr": -0.29}}, "structure": {"cell": {"a": 11.403, "c": 5.71}, "sites": [["Zr", "8g", 0.0257, 0.1423, 0.2243], ["Zr", "8g", 0.0804, 0.6063, 0.039], ["Zr", "8g", 0.1835, 0.7158, 0.4881], ["Sb", "8g", 0.0362, 0.21, 0.7217]], "relaxed_in": "r²SCAN", "starting_structure": "a calculated one from the Materials Project", "slab": {"atoms": 32, "thickness_A": 16.1, "surface_cell": {"a": 5.71, "b": 8.55, "gamma": 70.5}}}, "ground_state": {"method": "r²SCAN", "program": "dft", "energy_above_hull_meV_per_atom": 0, "magnetic_order": "none"}, "notes_on_the_results": {"notes": ["The remaining notes are on the crystal's structure and ground state.", "Only estimates put some other structures of this formula higher, so one may still be lower. They rest partly on a stored DFT result in the DFT code's r²SCAN+rVV10, shifted by a fit to the scale of the DFT code's r²SCAN, and partly on a structure that a learned potential relaxed, and DFT didn't."]}, "run_times": {"this_property": ["The learned potential PET-OMat, first guess at the structure, which DFT may not use (16 atoms): 12 s on 4 vCPUs (AMD EPYC).", "The learned potential PET-OMat, screening and relaxations of candidate slabs, 3 runs (at most 112 atoms): from 63 s (1 face) to 4.8 min (15 faces) on 16 vCPUs, summing to 7.1 min.", "r²SCAN relaxation in a fixed cell, 5 runs (32 atoms, cell with vacuum): from 70 s (28 k-points, 6 steps) to 2.0 min (25 k-points, 6 steps) on 16 vCPUs (AMD EPYC), summing to 8.0 min.", "r²SCAN single point, 8 runs: from 53 s (32 atoms, 50 k-points, cell with vacuum) to 1.8 min (16 atoms, 900 k-points) on 16 vCPUs (AMD EPYC), summing to 11 min.", "Together these used 6.9 vCPU-hours.", "These runs were for 5 cuts of its faces together."]}}